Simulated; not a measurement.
{"formula": "FrRbS2", "space_group": "Imm2", "property": "spin–orbit splittings at the band edges", "method": {"name": "r²SCAN with spin–orbit coupling", "program": "dft", "known_error": "In our tests on 11 semiconductors with no atom heavier than tellurium, r²SCAN's split-off energies were typically 5% under the measured ones (in Carrier and Wei, arXiv:cond-mat/0403409), while its gaps are usually too narrow, and its spin splittings have had only one test against measurement (Sakano et al., arXiv:1205.3005)."}, "notes": ["The bands, and so the gap, were made self-consistent with spin–orbit coupling, with no atom moved.", "Coordinates of k are in the reciprocal axes of the conventional cell.", "The remaining notes are on the crystal's structure and ground state.", "Nearly all the compounds of Fr from which the hull is built are copies of like elements' compounds, so a missing competing phase is likelier than usual.", "The gap in r²SCAN+rVV10 is typically 20 to 30% too narrow, by our tests."], "values": {"r²SCAN_gap_without_the_coupling_eV": 1.89, "r²SCAN_gap_with_the_coupling_eV": 1.87, "valence_top_at": "near k = (0, 0.02, 0)", "conduction_bottom_at": "near k = (0, 0.43, 0)", "valence_spin_splitting_meV": 5, "valence_spin_splitting_coefficient_α_eV_Å": 0.15, "conduction_spin_splitting_meV": 28}, "structure": {"cell": {"a": 5.001, "b": 7.412, "c": 8.737}, "sites": [["Fr", "2a", 0, 0, 0], ["Rb", "2a", 0, 0, 0.4766], ["S", "4d", 0, 0.3571, 0.7515]], "relaxed_in": "r²SCAN+rVV10", "starting_structure": "a guess, made by putting other elements into another crystal's structure, with its cell estimated from like compounds, by learned potentials and a fit to DFT's volumes"}, "ground_state": {"method": "r²SCAN+rVV10", "program": "dft", "energy_above_hull_meV_per_atom": 30, "magnetic_order": "none"}, "notes_on_the_results": {"notes": ["Without the coupling, neither edge is a threefold level that lies clear of the other bands, so no split-off energy is given.", "Spins at the valence edge: the band's two branches lie 5.4 meV apart. The edge lies 0.018 Å⁻¹ from Γ, where time reversal makes them meet, and 1.6 meV higher than the band there. Near Γ they part by 2αk, with a linear coefficient α of 0.15 eV Å along [0 1 0], 0.05 along [1 0 0], and next to nothing at right angles to both. The spins keep mostly to one axis, along [1 0 0]. Their component along it makes up 90% of their squared length, with each direction of k weighted by its splitting squared. Rashba's pattern makes up 20% of the spins' squared length, with the same weights.", "Spins at the conduction edge: the band's two branches lie 28 meV apart, with their spins along [1 0 0]. The edge is a valley away from the k-points at which time reversal makes them meet, so it has no linear coefficient. Of such points the band comes nearest to the edge at the zone-boundary point k = (0, 0.5, 0.5), 370 meV higher, near which its branches part by 2αk, with α of 0.27 eV Å along [0 2 −1], 0.07 along [1 0 0], and next to nothing at right angles to both."]}, "run_times": {"this_property": ["r²SCAN single point, 2 runs (4 atoms): 4 s (72 k-points) and 15 s (288 k-points) on 4 vCPUs.", "r²SCAN single point with band energies, 2 runs (4 atoms, 72 k-points): 7 s (bands at 12 k-points) and 17 s (bands at 77 k-points) on 4 vCPUs (Intel Xeon).", "r²SCAN+SOC single point with band energies (4 atoms, 72 k-points, with a search for the band edges over many further k-points): 43 s on 16 vCPUs (Intel Xeon).", "Together these used 14 vCPU-minutes."]}}